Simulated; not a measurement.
{"formula": "WFe2Pt9", "space_group": "P4/mmm", "property": "relaxed structure and formation energy", "method": {"name": "r²SCAN", "program": "our DFT code", "known_error": "On magnetic metals in our tests, it missed measured formation enthalpies by 0.08 eV per atom and volumes by 2% on average. Its competing phases and elements may have used any of our builds. Put on one zero, their energies agreed within 0.13 meV per atom in nine of ten, but about one magnetic run in fifty ended in another state."}, "notes": ["A learned potential took the relaxation's first steps, and DFT finished it. No distortion of lower symmetry was looked for, except any that an order of spins or orbitals brings, so the crystal may be unstable against one.", "The values with spin–orbit coupling rest on a further run, with no atom moved and the spins started along c. All the others leave it out. In our tests on six compounds, our DFT code and VASP differed by 0.01 eV per atom on average in the coupling's effect on the formation energy.", "The hull is built from a list of measured and predicted phases of these elements, in the same method. Most of those were relaxed by a learned potential and then loosely by DFT, which in a few left the potential's cell as it was.", "In our tests the cohesive energies of 22 transition metals missed by 0.4 eV per atom on average, and a compound carries its elements' errors in proportion.", "The states at the Fermi level are averaged over about 0.1 eV.", "A label such as Pt1 counts that element's sites, in the structure's order.", "The formation energy is relative to bcc W, ferromagnetic bcc Fe and fcc Pt.", "Our list of phases has no other structure of this formula, so none was compared.", "r²SCAN puts the magnetic metals Cr, Fe and Co too low in energy beside many of their compounds, so one that has been made can seem unstable, most of all where that element is among its competing phases. In our tests, the formation energies of CoSb, Co₂P, Zr₂Co, HfCo₂, FeGe, FeSi and Cr₃Si lay about 0.1 to 0.2 eV per atom above measured ones, but those of Pt's alloys with Cr or Fe (CrPt₃, FePt, FePt₃ and Fe₃Pt) lay about as far below.", "r²SCAN can give a metal moments that are too large, or that the real one lacks, and can choose the wrong order."], "values": {"formation_energy_eV_per_atom": -0.274, "energy_above_hull_meV_per_atom": 25, "cohesive_energy_eV_per_atom": 5.98, "band_gap_eV": 0.0, "states_at_fermi_level_per_eV_per_atom": 0.67, "unenhanced_sommerfeld_coefficient_mJ_per_K2_per_mol_of_atoms": 1.57, "density_g_per_cm3": 19.05, "volume_Å3_per_atom": 14.9, "magnetic_order": "antiferromagnetic", "kind_of_order_is_decided_in_this_method": true, "net_moment_μB_per_formula_unit": 0.0, "formation_energy_with_spin_orbit_eV_per_atom": -0.256, "band_gap_with_spin_orbit_eV": 0.0, "states_at_fermi_level_with_spin_orbit_per_eV_per_atom": 0.65, "dimensions_of_bonding": 3, "is_polar": false, "nearest_neighbours_Å": {"Fe–Pt": 2.69, "Pt–Pt": 2.75, "W–Pt": 2.75}, "neighbours": {"W": "12 Pt (8 at 2.75 and 4 at 2.76 Å) [cuboctahedron]", "Fe": "12 Pt (4 at 2.69, 4 at 2.77 and 4 at 2.85 Å) [cuboctahedron]", "Pt1": "8 Pt at 2.75 Å and 4 W at 2.76 Å [cuboctahedron]", "Pt2": "4 Fe at 2.69 Å and 8 Pt at 2.76 Å [cuboctahedron]", "Pt3": "8 Pt (4 at 2.76 and 4 at 2.77 Å) and 4 Fe at 2.77 Å [cuboctahedron]", "Pt4": "2 W at 2.75 Å, 8 Pt (2 at 2.75, 4 at 2.76 and 2 at 2.77 Å) and 2 Fe at 2.85 Å [cuboctahedron]"}, "shortest_distances_of_other_pairs_Å": {"Fe–Fe": 3.71, "W–W": 3.91, "W–Fe": 4.0}, "lowest_mixture_of_other_formulas": [{"formula": "FePt3", "space_group": "Pm-3m", "share_of_atoms": 0.667, "formation_energy_eV_per_atom": -0.297, "structure_is_from": "the Materials Project"}, {"formula": "WPt4", "space_group": "I4/m", "share_of_atoms": 0.208, "formation_energy_eV_per_atom": -0.276, "structure_is_by_analogy": true}, {"formula": "WPt2", "space_group": "Immm", "share_of_atoms": 0.125, "formation_energy_eV_per_atom": -0.348, "structure_is_from": "the Materials Project"}], "energy_above_that_mixture_meV_per_atom": 25}, "structure": {"cell": {"a": 3.908, "c": 11.707}, "sites": [["W", "1a", 0, 0, 0], ["Fe", "2g", 0, 0, 0.3415], ["Pt", "1c", 0.5, 0.5, 0], ["Pt", "2e", 0, 0.5, 0.5], ["Pt", "2h", 0.5, 0.5, 0.333], ["Pt", "4i", 0, 0.5, 0.1648]], "relaxed_in": "r²SCAN", "before_relaxation": {"source": "a calculated one from the Alexandria database", "space_group": "P4/mmm", "cell": {"a": 3.946, "c": 11.76}, "sites": [["W", "1a", 0, 0, 0], ["Fe", "2g", 0, 0, 0.3404], ["Pt", "1c", 0.5, 0.5, 0], ["Pt", "2e", 0, 0.5, 0.5], ["Pt", "2h", 0.5, 0.5, 0.3333], ["Pt", "4i", 0, 0.5, 0.1654]]}}, "run_times": {"relaxation_and_ground_state": ["The learned potential PET-OMat, first guess at the structure, which DFT may not use (12 atoms): 10 s on 4 vCPUs (AMD EPYC).", "Our DFT code, r²SCAN single point, 8 runs (12 atoms): from 9 s (243 k-points, light settings) to 21 s (243 k-points, spin-polarised, light settings) on 4 vCPUs, summing to 2.0 min.", "Our DFT code, r²SCAN single point, 13 runs (spin-polarised): from 16 s (24 atoms, 128 k-points, light settings) to 58 s (24 atoms, 320 k-points) on 16 vCPUs, summing to 5.5 min.", "Our DFT code, r²SCAN relaxation, 2 runs (spin-polarised, 4 steps): 12 s (12 atoms, 196 k-points) and 28 s (24 atoms, 112 k-points) on 16 vCPUs (AMD EPYC).", "Our DFT code, r²SCAN single point with band energies (24 atoms, 320 k-points, bands at 113 k-points, spin-polarised): 2.9 min on 16 vCPUs (Intel Xeon).", "Our DFT code, r²SCAN single point with density of states (24 atoms, 60 k-points, 480-point k-mesh for the density of states, spin-polarised): 40 s on 16 vCPUs (AMD EPYC).", "Our DFT code, r²SCAN+SOC single point with density of states (24 atoms, 60 k-points, 480-point k-mesh for the density of states): 2.4 min on 16 vCPUs (AMD EPYC).", "Together these used 3.4 vCPU-hours."]}}